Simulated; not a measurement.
{"formula": "GaTa2F11", "space_group": "Ibam", "property": "lattice thermal conductivity", "of": {"temperature_K": 300}, "method": {"name": "harmonic phonons by finite displacements in r²SCAN", "program": "Our DFT code for the forces and phonopy 4.13 for the interpolation, with our own scripts for the force constants and sums", "known_error": "In our tests of r²SCAN, 11 of 136 crystals with a measured structure had an imaginary mode, and in 7 crystals whose lowest mode was at 20i to 73i cm⁻¹, VASP's lay within 9 cm⁻¹ of it."}, "notes": ["The values leave out spin–orbit coupling.", "The remaining notes are on the crystal's structure and ground state.", "The gap of a halide in r²SCAN is typically 25 to 35% too narrow, by our tests.", "With spin–orbit coupling a gap in r²SCAN is usually too narrow, so it needn't be nearer the real one than the gap without."], "caution": "Some of these results are doubtful; see the notes after them.", "structure": {"cell": {"a": 7.853, "b": 10.097, "c": 11.927}, "sites": [["Ga", "4a", 0, 0, 0.25], ["Ta", "8j", 0.1143, 0.3144, 0], ["F", "4d", 0.5, 0, 0], ["F", "8j", 0.1342, 0.7103, 0], ["F", "16k", 0.0993, 0.181, 0.1115], ["F", "16k", 0.2376, 0.4038, 0.1129]], "relaxed_in": "r²SCAN", "starting_structure": "a calculated one from the Alexandria database"}, "values": {"conductivity_W_per_m_K": null}, "ground_state": {"method": "r²SCAN", "program": "our DFT code", "energy_above_hull_meV_per_atom": 58, "magnetic_order": "none"}, "notes_on_the_results": {"notes": ["No conductivity was calculated, since the Boltzmann equation needs every phonon to be real.", "There are imaginary modes at 5 of the 5 wavevectors that were calculated. The lowest calculated mode is 38i cm⁻¹ at Γ. It has 100% of its kinetic energy on F. F moves furthest. So the crystal would distort at 0 K, unless zero-point motion prevents it. Heat can make such a structure stable, which harmonic phonons can't show."]}, "run_times": {"this_property": ["Our DFT code, r²SCAN single point (28 atoms, 32 k-points): 28 s on 4 vCPUs (AMD EPYC).", "Our DFT code, r²SCAN single point, 106 runs: from 12 s (28 atoms, 32 k-points) to 50 s (56 atoms, 16 k-points) on 16 vCPUs, summing to 43 min.", "Our DFT code, r²SCAN DFPT permittivity and Born charges with their ground state (28 atoms, 3×3×3 k-mesh, further k-points of its own for the field's response): 27 s on 16 vCPUs (AMD EPYC).", "phonopy, phonon spectrum and thermal properties from given force constants (28 atoms): 7 s on 4 vCPUs (AMD EPYC).", "phonopy, phonon density of states from given force constants (28 atoms): 3 s on 4 vCPUs (AMD EPYC).", "Together these used 12 vCPU-hours."]}}